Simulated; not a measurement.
{"formula": "WMo4", "space_group": "I4/m", "property": "Bader charges", "method": {"name": "r²SCAN, with Bader's analysis of the density", "program": "our DFT code", "known_error": "In our tests on over 100 crystals, our DFT code's and VASP's mean charges of an element differed by 0.01 e in the median, and by about 0.3 e at most, in perchlorates, where our DFT code's match a calculation with all the electrons."}, "notes": ["A Bader charge is not an oxidation state: in a salt it's usually smaller, and in an alloy it also counts how the atoms share the space.", "Our own script averages the atoms' charges, and gives any maximum of the density on a bond between two like atoms of a non-metal or metalloid to those atoms.", "Electrons between the atoms, as in an electride, count as an atom's unless the density has a maximum there.", "The values leave out spin–orbit coupling."], "structure": {"cell": {"a": 7.055, "c": 3.152}, "sites": [["W", "2a", 0, 0, 0], ["Mo", "8h", 0.1999, 0.3996, 0]], "relaxed_in": "r²SCAN", "starting_structure": "a calculated one from the Alexandria database"}, "values": {"mean_charges_e": {"W": -0.14, "Mo": 0.03}, "mean_basin_volumes_Å3": {"W": 16.8, "Mo": 15.4}}, "ground_state": {"method": "r²SCAN", "program": "our DFT code", "energy_above_hull_meV_per_atom": 4, "magnetic_order": "none"}, "run_times": {"this_property": ["Our DFT code, r²SCAN single point with Bader charges (5 atoms, 1,029 k-points): 33 s on 4 vCPUs (Intel Xeon)."]}}